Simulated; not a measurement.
{"formula": "WMo2Fe", "space_group": "Cmmm", "property": "optical response and colour of a metal", "method": {"name": "r²SCAN", "program": "dft", "known_error": "In our tests on 21 metals, its reflectance near 633 nm missed the measured one by 4 percentage points in the median, but by 19 to 28 in copper, TiN and AuAl₂, and in an earlier test by 38 in VN."}, "notes": ["The spectrum is that of independent particles, without local fields or spin–orbit coupling. The free electrons' damping isn't calculated, but taken as 0.1 eV. The transitions between bands are smeared by 0.1 eV, and their lifetimes, which would smooth peaks and dips, are left out.", "A reflectance is a flat surface's at normal incidence, and the colour is that of its mirror reflection in daylight. They and ε are means over polarisations. The film is free-standing and has that mean ε, and the sunlight is AM1.5G. The sphere is far smaller than the wavelength, and a value for a range is a mean over photon energy.", "These are the figures of the magnetic order that is given, and can change much with that order. The plasma energy and colour can be far off if the moments are false.", "The lowest plasmon is taken as the first energy at which ε₁ rises through zero with an ε₂ under 2, or under 5 if that zero is sharp. The strongest peak of energy loss can lie far higher. Over 8 eV ε₁ often grazes zero, so the plasmon can be many eV wide, and another zero could have counted. Its energy hasn't been tested against measurement.", "The remaining notes are on the crystal's structure and ground state.", "r²SCAN puts the magnetic metals Cr, Fe and Co too low in energy beside many of their compounds, so one that has been made can seem unstable, most of all where that element is among its competing phases.", "r²SCAN can give a metal moments that are too large, or that the real one lacks, and can choose the wrong order."], "structure": {"cell": {"a": 3.152, "b": 4.341, "c": 8.679}, "sites": [["W", "2a", 0, 0, 0], ["Mo", "4l", 0, 0.5, 0.2597], ["Fe", "2d", 0, 0, 0.5]], "relaxed_in": "r²SCAN", "starting_structure": "a calculated one from the Alexandria database"}, "values": {"unscreened_plasma_energy_of_free_electrons_eV": 5.92, "least_unscreened_plasma_energy_over_polarisations_eV": 3.13, "polarisation_of_plasmon_and_onset": "along b", "lowest_plasmon_eV": 16.01, "interband_onset_eV": null, "reflectance_percent": {"450 nm": 56, "550 nm": 58, "633 nm": 61, "650 nm": 61}, "permittivity_at_633_nm": {"ε1": -2.1, "ε2": 29}, "interband_ε2": {"0.5 eV": 93, "0.75 eV": 66, "1 eV": 53, "1.25 eV": 40, "1.5 eV": 33, "2 eV": 28, "3 eV": 23, "5 eV": 16}, "plasmonic_quality_−ε1/ε2_at_633_nm": 0.07, "colour_CIELAB": {"L*": 81, "a*": 1, "b*": 2, "C*": 2}, "sunlight_absorbed_by_an_opaque_piece_percent": 35, "daylight_through_a_10_nm_film_percent": 16, "width_of_hyperbolic_range_eV": 0.0, "absorption_of_a_small_sphere_in_water_um2_per_um3": {"400 to 700 nm": 10, "700 to 1350 nm": 3.7}, "mean_interband_ε2_from_800_to_2500_nm": 54}, "ground_state": {"method": "r²SCAN", "program": "dft", "energy_above_hull_meV_per_atom": 91, "magnetic_order": "antiferromagnetic"}, "notes_on_the_results": {"notes": ["The free electrons' plasma energy is 5.92 eV (6.7 along a, 7.1 along b and 3.1 along c). The plasmon is given for light polarised along b, where the crystal conducts best. That polarisation's ε₁ first rises through zero at 1.75 eV, but with an ε₂ of 27 that is too damped to count as a plasmon. The lowest zero that is sharp, or has little loss, is the plasmon at 16.01 eV.", "For light polarised along b, the ε₂ of the transitions between bands is already over 1 at 0.3 eV, the lowest energy that is looked at, so no onset is given. A clear window, in which it stays under 1 just above the plasmon, is looked for only where the plasmon lies under 5 eV.", "At 633 nm, by axis, ε is −1.7 + 30i along a, 1.3 + 28i along b and −5.8 + 28i along c. Depending on the polarisation, it reflects 61% along a, 59% along b and 63% along c, a contrast of 4 points.", "The absorption of a small sphere of it in water has no strong, clear peak between 0.5 and 5 eV, but rises to 32 μm² per μm³ by 5 eV. The sphere's plasmon needs ε₁ near −3.5 and a small ε₂.", "From 1.75 eV to 2.48 eV, ε₁ is negative for one polarisation and positive for another, and that is the widest of several such stretches. But to count as hyperbolic it has to be larger in size than ε₂ in both, and no such range is 0.05 eV wide. Within that stretch it comes nearest at 2.36 eV, where ε is 0.86 + 27i along a, 1.8 + 27i along b and −1.9 + 22i along c."]}, "run_times": {"this_property": ["r²SCAN single point with independent-particle optics (8 atoms, 972 k-points, 139 bands, k·p interpolation between the k-points, spin-polarised): 2.8 min on 16 vCPUs (AMD EPYC)."]}}